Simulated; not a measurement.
{"formula": "LaYCu2O2Te2", "space_group": "P4mm", "property": "Seebeck coefficient against doping and temperature", "of": {"carriers": "electrons"}, "method": {"name": "Boltzmann equation at a constant relaxation time, on HSE06's bands with spin–orbit coupling, as our own script fitted them to its levels and r²SCAN's", "program": "The DFT code and BoltzTraP2 26.3.1", "known_error": "In our only tests with gaps over 1 eV in r²SCAN, on three oxides and TiCoSb, whose gaps reach 2.2 eV, it fell short of all 14 measured coefficients, typically by a third. Our checks add no k-points between the lines that a note describes, so a value can occasionally be off by several times what they show, above all where many bands cross near an edge, as in a supercell."}, "notes": ["Each mass is that of one parabolic band with as many electrons and the same conductivity or Seebeck coefficient.", "The values without an axis are for grains of all orientations side by side.", "While one sign of carrier conducts, the coefficient depends on how the relaxation time changes with energy, and not on its length. The second set of values has scattering in proportion to the density of states, which in doped crystals missed measurements by more, nearly always falling short, and sometimes had the wrong sign.", "Doping only moves the Fermi level in the static crystal's bands, which is crude at 10²¹ per cm³. Phonon drag and polarons are left out, and whether the crystal can be so doped or so heated isn't calculated.", "The remaining notes are on the crystal's structure and ground state.", "r²SCAN puts Cu's and Ag's filled d levels too high, so such a compound's gap is typically 0.6 to 1.1 eV too narrow, and can close.", "With spin–orbit coupling a gap in r²SCAN is usually too narrow, so it needn't be nearer the real one than the gap without."], "caution": "Some of these results are doubtful; see the notes after them.", "values": {"net_doping_per_cm3": [1e+18, 1e+19, 1e+20, 1e+21], "seebeck_coefficient_microvolt_per_K": {"300 K": [-538, -340, -150, -32], "600 K": [-610, -412, -216, -70], "900 K": [-658, -460, -264, -109]}, "seebeck_coefficient_with_scattering_by_density_of_states_microvolt_per_K": {"300 K": [-517, -320, -134, -8], "600 K": [-585, -387, -191, -18], "900 K": [-619, -421, -223, -36]}, "seebeck_coefficient_by_axis_microvolt_per_K": {"a": {"300 K": [-551, -353, -160, -33], "600 K": [-624, -425, -228, -80], "900 K": [-674, -476, -279, -127]}, "c": {"300 K": [-529, -332, -142, -30], "600 K": [-599, -401, -206, -59], "900 K": [-643, -445, -249, -87]}}, "conductivity_over_relaxation_time_1e18_per_ohm_m_s": {"300 K": [0.025, 0.26, 2.7, 27], "600 K": [0.027, 0.27, 2.8, 27], "900 K": [0.028, 0.28, 2.8, 26]}, "conductivity_over_relaxation_time_by_axis_1e18_per_ohm_m_s": {"a": {"300 K": [0.015, 0.16, 1.7, 22], "600 K": [0.018, 0.18, 1.9, 22], "900 K": [0.02, 0.2, 2.0, 22]}, "c": {"300 K": [0.045, 0.45, 4.6, 39], "600 K": [0.045, 0.45, 4.5, 37], "900 K": [0.043, 0.43, 4.2, 35]}}, "undoped_seebeck_coefficient_microvolt_per_K": {"900 K": 241}, "undoped_seebeck_coefficient_with_scattering_by_density_of_states_microvolt_per_K": {"900 K": 472}, "undoped_seebeck_coefficient_by_axis_microvolt_per_K": {"a": {"900 K": 592}, "c": {"900 K": -886}}, "undoped_conductivity_over_relaxation_time_1e18_per_ohm_m_s": {"900 K": 9.2e-05}, "undoped_conductivity_over_relaxation_time_by_axis_1e18_per_ohm_m_s": {"a": {"900 K": 0.00011}, "c": {"900 K": 6.6e-05}}, "undoped_carriers_of_each_sign_per_cm3": {"900 K": 1300000000000000.0}, "fermi_level_above_the_conduction_band_bottom_eV": {"300 K": [-0.1, -0.04, 0.04, 0.31], "600 K": [-0.25, -0.12, 0.01, 0.3], "900 K": [-0.41, -0.23, -0.04, 0.27]}, "conductivity_mass_in_electron_masses": {"300 K": [1.1, 1.1, 1.1, 1.0], "600 K": [1.0, 1.0, 1.0, 1.0], "900 K": [1.0, 1.0, 1.0, 1.1]}, "seebeck_mass_in_electron_masses": {"300 K": [1.4, 1.4, 1.3, 1.1], "600 K": [1.2, 1.2, 1.2, 1.2], "900 K": [1.2, 1.2, 1.2, 1.3]}, "highest_power_factor_over_relaxation_time_1e10_W_per_m_K2_s": {"300 K": 6.0, "600 K": 14, "900 K": 31}, "doping_at_that_power_factor_per_cm3": {"300 K": 1e+20, "600 K": 2e+20, "900 K": 1e+21}, "seebeck_coefficient_at_that_power_factor_microvolt_per_K": {"300 K": -144, "600 K": -151, "900 K": -109}, "gap_of_these_bands_eV": 1.79}, "structure": {"cell": {"a": 4.079, "c": 9.401}, "sites": [["La", "1a", 0, 0, 0], ["Y", "1b", 0.5, 0.5, 0.24], ["Cu", "2c", 0.5, 0, 0.6211], ["O", "2c", 0.5, 0, 0.1323], ["Te", "1a", 0, 0, 0.4416], ["Te", "1b", 0.5, 0.5, 0.7997]], "relaxed_in": "r²SCAN", "starting_structure": "a calculated one from the Open Quantum Materials Database"}, "ground_state": {"method": "r²SCAN", "program": "dft", "energy_above_hull_meV_per_atom": 38, "magnetic_order": "none"}, "notes_on_the_results": {"notes": ["The bands are r²SCAN's, corrected by a fit to HSE06's own levels at 52 k-points. Near the edges the fit misses a point that is left out of it by about 10 meV, on average.", "The bands have a gap of 1.79 eV, against a gap of 1.31 eV in r²SCAN with spin–orbit coupling. HSE06 places f bands only roughly, so these results would be unreliable if the narrow f bands of La lay near a band edge, which this calculation doesn't tell.", "Within 0.3 eV of their bottom, the conduction bands have minima at M (one valley). Valleys with a barrier of under 15 meV between them count as one. Where two bands cross, the interpolation can make the crossing look like a valley.", "The sums count the calculated bands' states within 1.2 eV of the band edges, with BoltzTraP2's limit on the Fermi function's argument (fd._FD_XMAX) set to 60. For the second set, our script finds the mean squared velocity at each energy in bins of 0.005 meV, on up to eight randomly shifted k-meshes.", "BoltzTraP2 interpolated the bands from 757 k-points that symmetry leaves distinct, and misses further points near the edges by about 1 meV. The crystal's lattice planes lie up to 9.4 Å apart, so each k-point near a band edge was put on a line of 16 across the zone, at right angles to those planes. As a check, the sums were repeated with lines of half as many, and with a Fourier series that is smoother from one line to the next, each time with other random shifts. That changes the given tables of Seebeck coefficients and conductivities by 1% or less, with a coefficient's size taken as at least 86 μV/K and at most 500.", "The undoped values hang on the gap, and the coefficient above all on the assumption that electrons and holes have the same relaxation time. At 900 K they hold only for a perfect crystal, since a real one's defects can outnumber so few carriers. At 300 and 600 K so few carriers cross the gap that they aren't given.", "The highest power factor is sought among the dopings of 10¹⁷ to 10²¹ per cm³ that give the coefficient the carriers' own sign, and leave the Fermi level within 0.5 eV of the gap. At 900 K it is still rising at one of those limits."]}, "run_times": {"this_property": ["r²SCAN+SOC single point with band energies, 5 runs (8 atoms, 64 k-points): from 12 s (bands at 23 k-points) to 40 s (bands at 107 k-points) on 16 vCPUs (Intel Xeon), summing to 2.2 min.", "r²SCAN+SOC single point with band energies (8 atoms, 64 k-points, bands at 10 k-points): 41 s on 4 vCPUs (Intel Xeon).", "Gaussian-process model of a hybrid's correction to the bands, 4 runs: 1 to 2 s each on 4 vCPUs (AMD EPYC), summing to 7 s.", "HSE06+SOC single point with band energies, 3 runs (8 atoms, 32 k-points, light settings): from 54 s to 1.9 min (both of those: bands at 12 k-points) on 16 vCPUs, summing to 4.1 min.", "r²SCAN+SOC single point with band energies, 5 runs (8 atoms, 64 k-points): from 90 s (bands at 112 k-points) to 1.9 min (bands at 113 k-points) on 16 vCPUs (Intel Xeon), summing to 8.6 min.", "BoltzTraP2, band interpolation and Boltzmann transport, 3 runs (8 atoms, 14 bands): from 21 s (404 irreducible k-points) to 33 s (757 irreducible k-points) on 4 vCPUs (AMD EPYC), summing to 85 s.", "BoltzTraP2, band interpolation and search for valleys (8 atoms, 14 bands, 201 irreducible k-points): 4 s on 4 vCPUs (AMD EPYC).", "Together these used 4.1 vCPU-hours."]}}